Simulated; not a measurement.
{"property": "XPS core-level shifts at a defect", "host": "wurtzite AlN", "formula": "AlN", "space_group": "P6_3mc", "defect": "B on a site of Al next to Ga on a site of Al", "symbol": "B_Al–Ga_Al(0)", "charge": 0, "series": ["Core-level shifts of B in wurtzite AlN", "Core-level shifts of Ga in wurtzite AlN", "Core-level shifts of the host's atoms around a guest on a site of Al next to Ga on a site of Al in wurtzite AlN"], "method": "Every value is calculated by DFT, and not measured, in the plane-wave PAW program VASP 6.6.1. The cell has 160 sites, on a lattice from r²SCAN in our DFT code, with one mean-value k-point, a cutoff of 410 eV, a finer grid for the density than usual and the PAW files Al_GW, B_GW, Ga_d_GW and N. The start is the lowest state of this charge in an earlier search of many sites, shapes and spins, in r²SCAN and HSE06. Its relaxation is in the meta-GGA r²SCAN, as a closed shell. That state's bonds, charges and core levels are used to choose at most three atoms, within 5.5 Å of the defect. On that structure, r²SCAN, the screened hybrid HSE06 and the GGA PBEsol give each one's binding energy as the difference of two total energies (ΔSCF), without and with a whole core hole. Its electron leaves the cell, the valence electrons relax, and the atoms and the other core electrons are held. The hole has no spin, and there is no spin–orbit coupling. Such an energy holds a constant of the PAW file, so only its shift is given, from a reference in the same supercell. Our own code aligns each cell with the perfect one by its far atoms' core levels, and takes out the potential of a charged defect's images, as Kumagai and Oba's point charges (Phys. Rev. B 89, 195205) in the crystal's calculated static permittivity. Bader charges are from critic2, with the smooth valence density summed in the whole density's basins, so they can differ from all-electron ones. The warm-ups start from neutral atoms' density, which in a charged cell draws a harmless warning from VASP's mixer (BRMIX).", "definitions": "A positive shift is to a higher binding energy. It's that between two peaks of one sample, with one Fermi level, in the limit of few defects. A defect that moves the Fermi level also moves all the peaks together, which isn't counted. A charged defect's own potential is counted, with no screening by free carriers or by a nearby defect of the other sign. The initial-state part is from the Kohn–Sham core level in the ground state, and the screening part is the rest, which is negative where the electrons screen the hole better than at the reference. The final state is the one that an SCF with a closed shell reached, and there are no satellites, widths or intensities. Few atoms lie beside a dilute defect, so a shift doesn't show that its peak could be seen. A small v is a vacancy.", "lab_check": "This method missed its lab check, whose mark was a mean miss of 25%. On 36 shifts of a host's atom with one or two known bonds changed, r²SCAN's mean miss was 0.63 eV, or 56% of the measured shifts' mean size (59% in HSE06 and 52% in PBEsol). Of the 34 that were measured at 0.3 eV or more, it gave 33 the right sign and 1 almost no shift, but it gave the smaller shift of Si–H in silicon the wrong sign. All are lines of O, C, Si, Ge or As, so no metal's line was checked, and none was measured at a lone defect in a bulk crystal. They are of the same bond at a surface, at an interface or in a film, where its strain, screening and charge differ. Our shift was too large in 13 of the 14 where our defect was charged (mostly O–H), and too small in 15 of the 22 where it was neutral. On 6 shifts between two forms of a guest, mostly in heavily doped or implanted samples, r²SCAN's mean miss was 2.55 eV (89%), with every sign right. Most of that miss is from two shifts in SiO₂ between forms of opposite charge, which it made about 2.5 times too large.", "known_error": "In our tests in r²SCAN, a cell about twice as large moved 35 shifts at 16 charged defects by a mean 0.02 eV (1.5% of their mean size) and at most 0.08, and 12 shifts at 6 neutral ones by a mean 0.04 eV (6%) and at most 0.15, at a deep defect in silicon. A cutoff of 600 eV with harder PAW files for the light elements moved 20 shifts by a mean 0.01 eV (0.7%). Like atoms' core levels in the perfect cells differ by up to 0.04 eV, and mostly by under 0.01, so a shift of under 0.1 eV means little. Searching 61 defects again, with three times the random moves, found a lower state at 7 of their 183 stable charges (4%).", "notes": ["In our test on one pair of gas molecules, the frozen core of this PAW file for B made the B 1s shift 7% larger than all-electron ΔSCF's in PySCF."], "lines": [{"line": "B 1s", "atom": "B1", "which": "the defect's own B", "neighbours_in_r²SCAN": "4 N at 1.66 to 1.69 Å", "Bader_charge_in_r²SCAN_e": 2.16, "against": "the line of B_Al(0) in the same crystal", "shift_eV": {"r²SCAN": -0.02, "HSE06": -0.02, "PBEsol": -0.02}, "agreement_between_methods": "The three methods agree that it's within 0.1 eV of zero. They span 0.00 eV.", "parts_in_r²SCAN_eV": {"initial_state": -0.02, "screening": 0.0}, "alignment_and_images_included_in_r²SCAN_eV": 0.01, "reference_sites_in_r²SCAN": [{"neighbours": "4 N at 1.66 to 1.68 Å", "Bader_charge_e": 2.16}]}, {"line": "Ga 2p", "atom": "Ga2", "which": "the defect's own Ga", "neighbours_in_r²SCAN": "4 N at 1.92 to 1.99 Å", "Bader_charge_in_r²SCAN_e": 1.59, "against": "the line of Ga_Al(0) in the same crystal", "shift_eV": {"r²SCAN": 0.0, "HSE06": 0.0, "PBEsol": 0.0}, "agreement_between_methods": "The three methods agree that it's within 0.1 eV of zero. They span 0.00 eV.", "parts_in_r²SCAN_eV": {"initial_state": 0.02, "screening": -0.02}, "alignment_and_images_included_in_r²SCAN_eV": -0.06, "reference_sites_in_r²SCAN": [{"neighbours": "4 N at 1.94 to 1.95 Å", "Bader_charge_e": 1.6}]}, {"line": "N 1s", "atom": "N4", "which": "the N whose bonds the defect changes most, or one of several such, which is on or near a site of its own, 1.7 Å from the nearest part of the defect", "neighbours_in_r²SCAN": "1 B at 1.67 Å, 2 Al at 1.93 Å and 1 Ga at 1.99 Å", "Bader_charge_in_r²SCAN_e": -2.14, "against": "the line of N in the perfect crystal", "shift_eV": {"r²SCAN": 0.33, "HSE06": 0.35, "PBEsol": 0.36}, "agreement_between_methods": "The three methods agree on the sign. They span 0.03 eV, or 9% of their mean size.", "parts_in_r²SCAN_eV": {"initial_state": 0.61, "screening": -0.28}, "alignment_and_images_included_in_r²SCAN_eV": -0.05, "reference_sites_in_r²SCAN": [{"neighbours": "4 Al at 1.89 to 1.90 Å", "Bader_charge_e": -2.41}]}], "structure_in_r²SCAN": {"shape": "One B lies on a 4-fold site of Al, with 4 N at 1.66 to 1.69 Å. One Ga lies on a 4-fold site of Al, with 4 N at 1.92 to 1.99 Å. Those two atoms are 3.04 Å apart.", "largest_force_eV_per_Å": 0.01, "triplet_above_the_closed_shell_at_this_structure_and_k_point_eV": 5.58, "nearest_and_most_shifted_atoms": {"columns": "atom, x, y and z (Å from the defect's middle), Bader charge (e), and initial-state shift (eV; Al 2p, B 1s, Ga 2p and N 1s) from its own site in the perfect crystal, or for one of the defect's own atoms from its reference", "rows": ["B1 -0.758 0.438 1.242 +2.16 -0.02", "Ga2 0.758 -0.437 -1.242 +1.59 +0.02", "N3 -0.760 0.438 2.899 -2.35 +0.28", "N4 0.619 -0.357 0.738 -2.14 +0.61", "N5 -0.755 2.022 0.675 -2.34 +0.38", "N6 -2.133 -0.359 0.676 -2.34 +0.38", "N7 -0.795 0.457 -1.938 -2.20 -0.01", "N8 0.793 -2.283 -1.887 -2.21 +0.18", "N9 2.376 0.453 -1.886 -2.21 +0.19", "Al10 -0.756 2.208 3.628 +2.41 +0.04", "Al11 0.778 -0.450 3.626 +2.41 +0.07", "Al12 -2.292 -0.450 3.628 +2.41 +0.04", "Al13 -0.760 2.188 -1.256 +2.41 +0.00", "Al14 2.305 0.455 1.211 +2.41 +0.09", "Al15 -2.277 -0.438 -1.255 +2.41 +0.00", "Al16 0.755 -2.221 1.214 +2.41 +0.07", "Al17 -0.760 0.437 -3.813 +2.42 -0.14", "Al18 5.458 0.436 1.191 +2.41 +0.12"]}, "references": {"B_Al(0)": "One B lies on a 4-fold site of Al, with 4 N at 1.66 to 1.68 Å.", "Ga_Al(0)": "One Ga lies on a 4-fold site of Al, with 4 N at 1.94 to 1.95 Å."}, "primitive_cell_Å": ["3.1071 0.0000 0.0000", "-1.5536 2.6908 0.0000", "0.0000 0.0000 4.9789"], "supercell_matrix": [[-4, 0, 0], [1, -2, 2], [2, 5, 0]], "nearest_image_Å": 12.4}, "run_times": ["r²SCAN relaxation in VASP, with core levels and a triplet's single point, 3 runs (160 atoms): 373 to 936 s each on 16 vCPUs (AMD EPYC).", "r²SCAN relaxation of the perfect cell in VASP, with core levels (160 atoms): 212 s on 16 vCPUs (AMD EPYC).", "r²SCAN single point in VASP, and its Bader charges in critic2, 4 runs (160 atoms): 374 to 738 s each on 16 vCPUs (AMD EPYC, Intel Xeon).", "r²SCAN single points without a core hole and with each, in VASP, from a semilocal warm-up, 4 runs (160 atoms): 349 to 1,017 s each on 16 vCPUs (AMD EPYC, Intel Xeon).", "HSE06 single point without a core hole, in VASP, from a semilocal warm-up, 4 runs (160 atoms): 484 to 705 s each on 16 vCPUs (AMD EPYC, Intel Xeon).", "HSE06 single point with a core hole, in VASP, from a semilocal warm-up, 6 runs (160 atoms): 332 to 699 s each on 16 vCPUs (AMD EPYC, Intel Xeon).", "PBEsol single points without a core hole and with each, in VASP, from a semilocal warm-up, 4 runs (160 atoms): 109 to 470 s each on 16 vCPUs (AMD EPYC).", "PBEsol single point without a core hole, in VASP, from a semilocal warm-up (160 atoms): 184 s on 16 vCPUs (AMD EPYC)."]}